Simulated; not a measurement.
{"compound": "Cr(C2HF2N)(CO)5", "formula": "C7HCrF2NO5", "g_per_mol": 269.1, "ligands_with_charges_guessed_from_their_bond_lengths": {"C2HF2N": "[C-]#[N+]C(F)F, bound by 1 C", "CO": "[C-]#[O+], bound by 1 C"}, "crystal": "The start is a measured structure (at 128 K, Lentz and Preugschat, 1995, doi:10.1107/S0108270195006536; COD 2004267). As it's used here, it's in P-1 and is made of molecules, with 2 C7HCrF2NO5 in a primitive cell.", "method": "Plane-wave PAW DFT in VASP 6.6.1, at 520 eV, without spin–orbit coupling. rev-vdW-DF2 relaxed the crystal, with its cell and in its starting symmetry unless a mode at Γ proved clearly unstable, and the free molecule. r²SCAN-D4, r²SCAN+rVV10 and, in all but the dearest crystals, PBE0-D4 are single points on those structures. The compound is taken to stay this crystal and to evaporate whole: melting, other crystal forms, the loss of a ligand and decomposition weren't calculated, so a value doesn't show that it can be sublimed. Each molecule is in a cube that keeps it over 9 Å from its images, with a dipole correction. The crystal's k-mesh is 3×2×2 for its energies, in a primitive cell of 6.5×8.4×9.4 Å. PBE0's exact exchange is cut off at 7 Å in both phases. No larger or smaller molecule was tried in the vapour. Every method shares rev-vdW-DF2's harmonic vibrations. The crystal has no thermal expansion or disorder, which overstates the entropy of sublimation and the pressure. The gas is ideal, with one conformer and any mirror image. Above its melting point the real pressure is the liquid's, which is lower. The vibrations come from finite differences, of 0.007 Å in the gas and 0.007 Å in the crystal, in a cell of 102 atoms at one k-point, with Phonopy and no dipole–dipole correction. Imaginary modes count as real, and none as under 8 cm⁻¹. By our own approximation, each group that can turn has a weak further spring, so that its entropy tends to a free rotor's and doesn't grow without limit.", "known_errors": ["In a check against measurements, rev-vdW-DF2 met our marks for enthalpies and temperatures, but missed our mark for changes between like compounds. They're mostly halides, carbonyls, cyclopentadienyls and β-diketonates, with no amide or alkoxide. Some vibrations, single points and gases' shapes were redone after its first scores.", "On 69 measured crystals the enthalpy's mean error was 13% in rev-vdW-DF2, 13% in r²SCAN-D4, 19% in r²SCAN+rVV10 and 11% in PBE0-D4, with biases of +8%, +3%, +17% and +3%. Part of that is the measurements', as two of one compound differ by 13% on average, in the 39 that have several. In rev-vdW-DF2 the change between 92 like pairs was off by 14 kJ/mol (81% of its mean size), with the right sign in 40 of the 53 changes of 10 kJ/mol or more.", "On 29, the kelvins at which a measured pressure is reached were off by 8%, 12%, 8% and 12%, in that order of methods, and the pressures by a mean 1.0, 1.6, 1.0 and 1.7 powers of ten. For the 16 metal-organics, hypothetical packings included, log10 of the calculated pressure over the measured one averaged +1.2, +1.9, +0.1 and +2.4, and 9 M(acac)3's entropies of sublimation were 12 to 20% too high, which r²SCAN+rVV10's high enthalpies offset.", "Hypothetical packings were off by 24% in 25 enthalpies and 15% in 6 temperatures, in rev-vdW-DF2. The worst temperature, ZrBr4's, was off by -44%.", "A second DFT program, our DFT code, repeated 44 early crystals' static energies on the same structures. It differed by a mean 1.5% in r²SCAN+rVV10, but was always lower in rev-vdW-DF2: by 4 to 7% for compounds with carbon, and by up to 18% for halides.", "In small crystals, 680 eV (six tested) or finer grids (five) moved the static energies by 0.6% at most. Another 3 Å on the least vacuum and the mesh's least repeat (eleven) moved them by up to 0.3%, or 2% in SbI3. A larger cell for the vibrations moved six crystals' entropies by up to 1.6%, and their lowest optical modes by up to 7%, but in 39 whose first cell had forces of over 0.04 eV/Å it moved the entropy by up to 6%, and in 17 of those a low mode by 10 to 58%. ", "For a random 30 early molecules of over 35 atoms, a longer search of the gas's shapes, from another seed, gained at most 0.6 kJ/mol (0.3% of the static energy). "], "spin": {"net_unpaired_electrons": "0", "about": "No other spin of the crystal's own molecule was calculated."}, "sublimation": [{"change": "Cr(C2HF2N)(CO)5, crystal → Cr(C2HF2N)(CO)5, gas", "static_energy_kJ_per_mol": {"rev-vdW-DF2": 88.5, "r²SCAN-D4": 92.8, "r²SCAN+rVV10": 104.7, "PBE0-D4": 87.5, "range": "17.2 kJ/mol, 18% of their mean size"}, "enthalpy_at_298_K_kJ_per_mol": {"rev-vdW-DF2": 82.6, "r²SCAN-D4": 86.9, "r²SCAN+rVV10": 98.8, "PBE0-D4": 81.6, "range": "17.2 kJ/mol, 20% of their mean size"}, "entropy_at_298_K_and_1_bar_J_per_mol_K": 269, "zero_point_change_kJ_per_mol": -4.7}], "vapour_pressure_over_the_crystal": {"°C": [-75, -25, 25], "K_at_which_it_is_133_Pa_(1_Torr)": {"rev-vdW-DF2": 255, "r²SCAN-D4": 268, "r²SCAN+rVV10": 305, "PBE0-D4": 252, "range": "53 K, 20% of their mean size"}}, "parts_of_the_first_static_energy_kJ_per_mol": {"parting_the_rigid_molecules_in_rev-vdW-DF2": 89.9, "their_relaxing_in_the_gas_in_rev-vdW-DF2": -1.4, "the_D4_term_of_r²SCAN-D4": 49.4, "the_D4_term_of_PBE0-D4": 88.8}, "in_rev-vdW-DF2": {"mean_bonds_Å": {"measured": {"Cr–C": 1.917}, "relaxed_crystal": {"Cr–C": 1.897}, "gas": {"Cr–C": 1.897}}, "crystal": {"density_g_per_cm3": 1.888, "short_contacts_between_molecules_Å": {"O···H": 2.34, "F···C": 3.11, "O···C": 3.16, "Cr···F": 3.92}, "lowest_optical_modes_at_Γ_cm-1": "31 39 42 54 58 59 61 65 68 71 75 80", "space_group": "P-1", "hall_symbol": "-P 1", "cell_Å_and_degrees": [6.458, 8.403, 9.394, 92.989, 109.503, 97.928], "fractional_sites": "Cr 0.6094 0.1800 0.7826; F 0.2250 0.6052 0.5336; F 0.3036 0.5700 0.7769; O 0.8475 0.5281 0.8270; O 0.2903 0.2684 0.9403; O 0.2952 0.2604 0.4817; O 0.9325 0.0940 0.6282; O 0.9172 0.1173 0.0929; N 0.3797 0.8209 0.7109; C 0.7563 0.3963 0.8135; C 0.4105 0.2352 0.8797; C 0.4130 0.2280 0.5958; C 0.8097 0.1251 0.6877; C 0.8025 0.1396 0.9735; C 0.4630 0.9591 0.7399; C 0.2293 0.6758 0.6710; H 0.0598 0.6919 0.6625"}, "gas": {"Cr(C2HF2N)(CO)5": {"search": "The learned potential OrbMol-v2 relaxed 40 shaken starts, with any groups turned, and no other isomer tried. DFT relaxed the shape that it has in the crystal's start, and the potential's lowest. They ended within 0.3 kJ/mol.", "ligand_atoms_at_bonding_distance": "Cr has 6 C", "dipole_D": 2.01, "symmetry_within_0.3_Å": {"symmetry_number": 1, "is_chiral": true}, "lowest_modes_cm-1": "6i 10 24 51 53 60 75 82 83 84 89 94", "structure_Å": "Cr -0.493 0.634 -0.443; F 1.503 -2.840 2.845; F 2.790 -3.089 1.058; O -2.174 2.691 -1.947; O 1.800 2.639 -0.244; O -1.595 1.636 2.221; O -2.780 -1.384 -0.607; O 0.634 -0.405 -3.084; N 1.187 -1.492 1.056; C -1.537 1.910 -1.375; C 0.929 1.879 -0.323; C -1.178 1.258 1.208; C -1.913 -0.618 -0.550; C 0.204 -0.010 -2.084; C 0.559 -0.656 0.490; C 2.135 -2.161 1.832; H 2.878 -1.478 2.271"}}}, "doubts": ["Some of these results are doubtful; see the notes after them."], "notes_on_the_results": {"doubts": ["Free Cr(C2HF2N)(CO)5 has 2 modes under 15 cm⁻¹ in size. Unless it's only a group's turning, such a mode swings too far in the harmonic model, and each may overstate the pressure two to four times."]}, "run_times": ["r²SCAN single point on a molecule, to choose its spin, in VASP (17 atoms): 53 s on 16 vCPUs (AMD EPYC).", "rev-vdW-DF2 relaxation of a crystal and its cell in VASP (34 atoms): 1,073 s on 16 vCPUs (AMD EPYC).", "rev-vdW-DF2 force constants of a crystal by finite differences in VASP (102 atoms): 9,557 s on 16 vCPUs (AMD EPYC).", "phonons and free energies from the force constants, in Phonopy (34 atoms): 3 s on 4 vCPUs (AMD EPYC).", "single points on a crystal, up to r²SCAN+rVV10, in VASP (34 atoms): 344 s on 16 vCPUs (AMD EPYC).", "single points on a crystal, up to PBE0, in VASP (34 atoms): 4,074 s on 16 vCPUs (AMD EPYC).", "rev-vdW-DF2 single point on a molecule in its crystal's shape, in VASP (17 atoms): 113 s on 16 vCPUs (AMD EPYC).", "a search of a molecule's shapes, with the learned potential OrbMol-v2 (17 atoms): 54 s on 8 vCPUs (AMD EPYC).", "rev-vdW-DF2 relaxation of a molecule in VASP, 2 runs (17 atoms): 1,899 to 1,973 s each on 16 vCPUs (Intel Xeon).", "rev-vdW-DF2 force constants of a molecule by finite differences in VASP, 2 runs (17 atoms): 1,606 to 1,800 s each on 16 vCPUs (AMD EPYC, Intel Xeon).", "single points on a molecule, up to r²SCAN+rVV10, in VASP (17 atoms): 417 s on 16 vCPUs (AMD EPYC).", "single points on a molecule, up to PBE0, in VASP (17 atoms): 168 s on 16 vCPUs (AMD EPYC)."]}